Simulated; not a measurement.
{"formula": "In2S3", "space_group": "Fddd", "property": "Bader charges", "method": {"name": "r²SCAN, with Bader's analysis of the density", "program": "our DFT code", "known_error": "In our tests on over 100 crystals, our DFT code's and VASP's mean charges of an element differed by 0.01 e in the median, and by about 0.3 e at most, in perchlorates, where our DFT code's match a calculation with all the electrons."}, "notes": ["A Bader charge is not an oxidation state: in a salt it's usually smaller, and in an alloy it also counts how the atoms share the space.", "Our own script averages the atoms' charges, and gives any maximum of the density on a bond between two like atoms of a non-metal or metalloid to those atoms.", "The remaining notes are on the crystal's structure and ground state.", "The gap in r²SCAN is typically 20 to 30% too narrow, by our tests."], "values": {"mean_charges_e": {"In": 1.44, "S": -0.96}, "mean_basin_volumes_Å3": {"In": 15.2, "S": 28.2}}, "structure": {"origin_choice": 2, "cell": {"a": 7.536, "b": 10.772, "c": 22.737}, "sites": [["In", "16g", 0.125, 0.125, 0.0464], ["In", "16g", 0.125, 0.125, 0.3747], ["S", "16e", 0.3744, 0.125, 0.125], ["S", "32h", 0.1191, 0.3634, 0.2052]], "relaxed_in": "r²SCAN", "starting_structure": "a calculated one from the Open Quantum Materials Database"}, "ground_state": {"method": "r²SCAN", "program": "our DFT code", "energy_above_hull_meV_per_atom": 34, "magnetic_order": "none"}, "notes_on_the_results": {"notes": ["The remaining notes are on the crystal's structure and ground state.", "The crystal lies 34 meV per atom above another structure of this formula, a measured one (COD 4000813) in space group I4_1/amd."]}, "run_times": {"this_property": ["Our DFT code, r²SCAN single point with Bader charges (20 atoms, 96 k-points): 27 s on 4 vCPUs (AMD EPYC)."]}}